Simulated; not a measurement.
{"formula": "Ag3BiO4", "space_group": "P-43n", "property": "surface energy and work function", "of": {"face": "(1 1 1)", "terminations": ["O, with 3 Ag at 0.31 Å beneath it as cut", "Bi, with 3 O at 0.78 Å beneath it as cut"]}, "method": {"name": "r²SCAN on a slab", "program": "dft", "known_error": "In our r²SCAN tests, work functions were 0.2 eV too low on average and up to 0.7 (37 faces of 16 crystals), and five elements' mean surface energies within 21% of measurement; compounds' are untested."}, "notes": ["The surface stress is rough: in our test on one face of a metal, it went from 0.8 to 1.9 N/m with the mesh and the thickness.", "The cut breaks 9.2 Ag–O (2.19 Å), 4.6 Ag–Ag (3.07 Å) and 3.1 Bi–O (2.35 Å) bonds per nm², besides 6.1 Bi–O (2.96 Å) contacts, for the two new faces together.", "The slab's two sides differ, so its energy and stress are their means, and any pair of numbers is in the order of the terminations.", "The slab is bare and stoichiometric. A learned potential (PET-OMat) chose its cut and starting positions, from which r²SCAN relaxed it, with its middle held. A reconstruction may have been missed, and no other thickness was tried.", "The values leave out spin–orbit coupling."], "caution": "Some of these results are doubtful; see the notes after them.", "values": {"mean_surface_energy_J_per_m2": 0.45, "work_function_eV": [5.28, 4.39], "mean_tensile_surface_stress_averaged_over_directions_N_per_m": 0.7, "outer_atoms_move_out_from_slab_middle_A": [{"O": -0.54}, {"Bi": 0.33}]}, "structure": {"cell": {"a": 6.133}, "sites": [["Ag", "6c", 0.25, 0.5, 0], ["Bi", "2a", 0, 0, 0], ["O", "8e", 0.2209, 0.2209, 0.2209]], "relaxed_in": "r²SCAN", "starting_structure": "a guess, made by putting other elements into another crystal's structure, and relaxing or resizing it with learned potentials", "slab": {"atoms": 48, "thickness_A": 10.6, "surface_cell": {"a": 8.67, "b": 8.67, "gamma": 60.0}}}, "ground_state": {"method": "r²SCAN", "program": "dft", "energy_above_hull_meV_per_atom": 98, "magnetic_order": "none"}, "notes_on_the_results": {"notes": ["Relaxed in a learned potential, the crystal itself gains a little by distorting, which may have lowered this surface energy by up to 0.02 J/m²."]}, "run_times": {"this_property": ["The learned potential PET-OMat, first guess at the structure, which DFT may not use (16 atoms): 10 s on 4 vCPUs (AMD EPYC).", "The learned potential PET-OMat, screening and relaxations of candidate slabs, 2 runs (at most 112 atoms): 5.4 min (1 face) and 12 min (8 faces) on 16 vCPUs (AMD EPYC).", "r²SCAN relaxation in a fixed cell, 2 runs (cell with vacuum): 50 s (48 atoms, 25 k-points, 6 steps) and 7.5 min (96 atoms, 15 k-points, 7 steps) on 16 vCPUs (AMD EPYC).", "r²SCAN single point, 4 runs: from 48 s (48 atoms, 49 k-points, cell with vacuum) to 5.7 min (96 atoms, 28 k-points, cell with vacuum) on 16 vCPUs (AMD EPYC), summing to 13 min.", "Together these used 10 vCPU-hours.", "These runs were for 2 cuts of its faces together."]}}